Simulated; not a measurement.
{"material": "ZrCr₂ on ZnTe(001)", "family": "metallic compounds on III–V and II–VI semiconductors", "design": {"semiconductor": "ZnTe", "face": "(001)", "contact": "ZrCr2"}, "name": "ZrCr₂ on ZnTe(001)", "semiconductor": "ZnTe", "semiconductor_face": "(001)", "contact": "ZrCr2", "contact_structure": "relaxed from COD 1524738", "contact_space_group": "Fd-3m", "spin": "none, so any magnetic order is left out", "terminating_element": null, "segregated_element": null, "method": "Periodic cells of alternating semiconductor and contact, each with two interfaces and its own orientation of the contact, which takes the strain. The learned potential PET-MAD chose each cell's endings and arrangement. Our DFT code then relaxed all but the semiconductor's middle in r²SCAN (PAW, 480 eV). A barrier joins r²SCAN's Fermi level to the bulk's HSE06 band edges through the electrostatic potential in that middle, with spin–orbit coupling in the valence edge. It and the interface energy are means of the cell's two interfaces. The interface energy is against the bulk semiconductor and the strained contact, whose strain energy is the learned potential's, at the chemical potentials given, which are in the middle of any range that is left free, and against the pure element for any added atoms. That with no reservoir has each cell at the potentials that favour it least, of those that the two crystals allow. A relaxation has settled once its forces are under 0.12 eV/Å and the next step promises under 0.03 eV, or once they are under 0.35 eV/Å and two steps have gained under 0.03 eV.", "check_against_measurements": {"summary": "This method failed its comparison with measurements on such contacts. Against 47 published barriers of cleanly laid contacts on III–V crystals, nearly all pure metals and two on an antimony-covered face, it was 0.30 eV off (root mean square), and 0.19 eV too low on average. The difference between two contacts on one crystal was 0.22 eV off, which is worse than the 0.17 eV of predicting none, though the difference between two semiconductors under one metal did beat that. These compounds, the ordered alloys and interface energies are unchecked. So these values are this method's, and aren't known to be a real contact's.", "properties": {}}, "notes": ["every interface is clean and at 0 K; the search lets the outer 3 to 4 Å of each crystal mix, which for a reactive metal can take up most or all of the contact, as that may be only 11 Å thick", "the search is short and can miss the lowest arrangement, and the barriers have no image lowering or band bending", "the k-mesh is shifted to leave out the zone's centre, so states at a band's very edge aren't sampled; a negative barrier means that the Fermi level lies in the band, and its size is rough", "VASP supplied the band edges' small steps from the k-mesh to the true extrema, and the spin–orbit shift", "the comparison with measurements above has no II–VI crystal; in a separate one, electron barriers on ZnS, ZnTe and CdTe were nearly 0.4 eV too low"], "caution": "Some of these results are doubtful; see the notes after them.", "electron_barrier_eV": 1.01, "hole_barrier_eV": 0.95, "hse06_band_gap_eV": 1.96, "interface_energy_J_per_m2": 0.37, "interface_energy_with_no_reservoir_J_per_m2": 0.65, "values_are": "means over the cells", "cells_without_a_result": 0, "barrier_standard_error_eV": 0.1, "barrier_standard_error_is": "from the 0.14 eV by which such a contact's cells usually scatter", "chemical_potentials_against_the_elements_eV": {"Zn": -0.57, "Te": -0.57, "Zr": 0.0, "Cr": 0.0}, "cells": [{"contact_face": "(111)", "contact_strains_percent": [3.2, -0.7], "area_angstrom2": 112.2, "formula": "Cr64Te55Zn48Zr42", "electron_barrier_eV": 1.06, "hole_barrier_eV": 0.9, "interface_energy_J_per_m2": 0.28, "rough_electron_barriers_at_the_semiconductors_upper_and_lower_faces_from_the_field_in_its_middle_eV": [0.88, 1.23], "k_mesh": [4, 2, 1], "largest_force_eV_per_angstrom": 0.068, "relaxation_settled": true, "thickest_mixed_layer_angstrom": 1.0, "contact_atoms": 106, "contact_atoms_over_3.6_angstrom_from_the_semiconductors": 72, "structure_from_the_learned_potential": {"lattice_angstrom": [[-8.647, 0.0, 0.0], [-4.324, -12.971, 0.0], [1.369, 4.677, 41.12]], "species": ["Cr", "Cr", "Cr", "Cr", "Cr", "Cr", "Cr", "Cr", "Cr", "Cr", "Cr", "Cr", "Cr", "Cr", "Cr", "Zr", "Zr", "Zr", "Zr", "Zr", "Cr", "Cr", "Cr", "Cr", "Te", "Zr", "Zr", "Zr", "Zr", "Zr", "Te", "Te", "Te", "Te", "Te", "Zn", "Zn", "Te", "Zn", "Zn", "Zn", "Zn", "Te", "Te", "Te", "Te", "Te", "Te", "Zn", "Zn", "Zn", "Zn", "Zn", "Zn", "Te", "Te", "Te", "Te", "Te", "Te", "Zn", "Zn", "Zn", "Zn", "Zn", "Zn", "Te", "Te", "Te", "Te", "Te", "Te", "Zn", "Zn", "Zn", "Zn", "Zn", "Zn", "Te", "Te", "Te", "Te", "Te", "Te", "Zn", "Zn", "Zn", "Zn", "Zn", "Zn", "Te", "Te", "Te", "Te", "Te", "Te", "Zn", "Zn", "Zn", "Zn", "Zn", "Zn", "Te", "Te", "Te", "Te", "Te", "Te", "Zn", "Zn", "Zn", "Zn", "Zn", "Zn", "Te", "Te", "Te", "Te", "Te", "Te", "Zn", "Zn", "Zn", "Zn", "Zr", "Zr", "Te", "Te", "Te", "Te", "Te", "Te", "Zn", "Zn", "Zr", "Zr", "Zr", "Zr", "Zr", "Cr", "Cr", "Cr", "Cr", "Zr", "Zr", "Cr", "Zr", "Zr", "Zr", "Cr", "Cr", "Cr", "Cr", "Cr", "Cr", "Cr", "Cr", "Cr", "Cr", "Cr", "Cr", "Cr", "Cr", "Cr", "Zr", "Zr", "Zr", "Zr", "Zr", "Cr", "Cr", "Cr", "Cr", "Cr", "Zr", "Zr", "Zr", "Zr", "Zr", "Cr", "Cr", "Cr", "Cr", "Cr", "Cr", "Cr", "Cr", "Cr", "Cr", "Cr", "Cr", "Cr", "Cr", "Cr", "Zr", "Zr", "Zr", "Zr", "Zr", "Cr", "Cr", "Cr", "Cr", "Cr", "Zr", "Zr", "Zr", "Zr", "Zr"], "cartesian_positions_angstrom": [[-10.322, -9.247, -17.31], [-10.342, -11.908, -17.288], [-5.979, -4.117, -17.295], [-8.084, -10.581, -17.248], [-1.658, -4.045, -17.274], [-10.314, -6.724, -17.282], [-5.991, -1.441, -17.265], [-8.108, -5.415, -17.26], [-3.815, -7.976, -17.266], [-3.764, -2.755, -17.236], [-5.984, -9.293, -17.218], [-8.139, -0.174, -17.206], [-5.968, -11.858, -17.174], [-5.951, -6.71, -17.177], [-1.592, -1.405, -17.076], [-3.868, -10.538, -15.805], [-8.122, -2.839, -15.813], [-3.813, -5.356, -15.794], [-3.794, -0.24, -15.634], [-8.116, -7.961, -15.648], [-5.253, -2.795, -15.551], [-9.599, -5.452, -15.544], [-5.373, -7.865, -15.311], [-1.021, -0.354, -15.103], [-9.639, -10.556, -15.098], [-11.122, -7.925, -14.785], [-6.714, -5.293, -14.712], [-6.811, -0.271, -14.698], [-2.381, -2.889, -14.65], [-6.71, -10.61, -14.628], [-8.988, -6.435, -13.094], [-4.72, -1.935, -13.073], [-4.402, -6.391, -13.077], [-8.649, -2.137, -13.052], [-4.265, -11.27, -13.012], [-6.67, -8.181, -12.98], [-2.522, -0.164, -12.889], [-8.322, -10.867, -12.114], [-10.833, -10.858, -11.301], [-2.306, -6.398, -11.19], [-6.632, -2.195, -11.122], [-6.517, -10.82, -10.231], [-2.244, -4.126, -10.073], [-6.556, -4.491, -10.066], [-6.367, -8.321, -10.019], [-2.031, -0.338, -9.939], [-10.834, -8.652, -9.9], [-10.804, -12.968, -9.768], [-8.716, -4.344, -8.542], [-4.385, -4.298, -8.529], [-8.558, -8.578, -8.44], [-4.2, -0.062, -8.37], [-4.314, -8.556, -8.322], [-8.634, -0.078, -8.258], [-8.658, -6.458, -6.9], [-8.646, -2.259, -6.847], [-4.321, -6.402, -6.865], [-4.329, -2.201, -6.871], [-8.616, -10.79, -6.94], [-4.338, -10.79, -6.888], [-6.486, -10.809, -5.35], [-6.486, -6.486, -5.35], [-10.809, -10.809, -5.35], [-2.162, -6.486, -5.35], [-2.162, -2.162, -5.35], [-6.486, -2.162, -5.35], [-6.486, -8.647, -3.822], [-6.486, -4.324, -3.822], [-10.809, -8.647, -3.822], [-2.162, -4.324, -3.822], [-2.162, 0.0, -3.822], [-6.486, 0.0, -3.822], [-4.324, -12.971, -2.293], [-4.324, -8.647, -2.293], [-8.647, -12.971, -2.293], [-8.647, -8.647, -2.293], [-8.647, -4.324, -2.293], [-4.324, -4.324, -2.293], [-4.324, -10.809, -0.764], [-4.324, -6.486, -0.764], [-8.647, -10.809, -0.764], [-8.647, -6.486, -0.764], [-8.647, -2.162, -0.764], [-4.324, -2.162, -0.764], [-6.486, -2.162, 0.764], [-10.809, -10.809, 0.764], [-2.162, -2.162, 0.764], [-6.486, -10.809, 0.764], [-6.486, -6.486, 0.764], [-2.162, -6.486, 0.764], [-6.486, 0.0, 2.293], [-10.809, -8.647, 2.293], [-2.162, 0.0, 2.293], [-6.486, -8.647, 2.293], [-6.486, -4.324, 2.293], [-2.162, -4.324, 2.293], [-4.324, -4.324, 3.822], [-8.647, -12.971, 3.822], [-8.647, -4.324, 3.822], [-4.324, -12.971, 3.822], [-4.324, -8.647, 3.822], [-8.647, -8.647, 3.822], [-4.324, -2.162, 5.35], [-8.647, -10.809, 5.35], [-8.647, -2.162, 5.35], [-4.324, -10.809, 5.35], [-4.324, -6.486, 5.35], [-8.647, -6.486, 5.35], [-10.77, -6.476, 6.859], [-2.136, -2.222, 6.888], [-6.521, -6.403, 6.854], [-6.523, -2.13, 6.935], [-10.828, -10.884, 6.822], [-6.48, -10.851, 6.832], [-10.686, -8.73, 8.284], [-6.311, -8.637, 8.279], [-6.45, -12.992, 8.405], [-6.637, -4.28, 8.474], [-1.99, -4.349, 8.517], [-11.133, -12.874, 8.602], [-4.336, -5.276, 9.368], [-8.455, -9.022, 9.611], [-8.738, -12.831, 9.653], [-4.121, -7.643, 9.594], [-8.625, -4.796, 10.789], [-4.773, -12.188, 10.814], [-8.929, -2.013, 11.361], [-4.61, -2.12, 11.387], [-7.568, -11.104, 11.414], [-9.365, -7.487, 11.607], [-4.21, -9.435, 11.637], [-6.132, -5.868, 11.708], [-2.485, -3.742, 11.687], [-6.655, -0.322, 11.716], [-2.445, -0.667, 13.114], [-6.741, -3.277, 13.152], [-6.782, -8.457, 13.225], [-2.533, -5.964, 13.286], [-11.012, -11.011, 13.307], [-8.246, -5.931, 13.723], [-8.251, -0.633, 13.696], [-3.849, -3.212, 13.915], [-8.19, -11.079, 14.037], [-5.311, -11.069, 14.102], [-9.632, -3.343, 14.078], [-3.939, -8.489, 14.124], [-5.314, -0.71, 14.226], [-9.669, -8.489, 14.35], [-5.319, -5.856, 14.396], [-0.951, -0.702, 15.626], [-9.604, -5.877, 15.696], [-7.5, -4.575, 15.688], [-3.119, -1.999, 15.679], [-7.485, -2.005, 15.678], [-7.505, -7.16, 15.722], [-11.818, -12.384, 15.695], [-7.484, -9.763, 15.749], [-3.124, -4.579, 15.745], [-7.44, -12.418, 15.723], [-5.36, -3.275, 15.748], [-11.818, -9.812, 15.806], [-5.372, -8.468, 15.789], [-9.675, -11.102, 15.814], [-3.132, -7.138, 15.859], [-9.633, -8.478, 17.322], [-5.321, -5.867, 17.331], [-9.62, -3.289, 17.201], [-5.304, -0.714, 17.254], [-5.321, -11.087, 17.226], [-2.415, -0.711, 17.706], [-11.091, -11.089, 17.774], [-6.766, -8.478, 17.776], [-2.422, -5.872, 17.768], [-6.759, -3.283, 17.743], [-8.19, -11.089, 18.286], [-3.892, -8.487, 18.324], [-8.198, -5.874, 18.279], [-3.87, -3.28, 18.271], [-8.199, -0.707, 18.241], [-6.037, -12.396, 19.781], [-10.354, -9.779, 19.83], [-6.036, -7.188, 19.841], [-1.709, -4.59, 19.788], [-6.024, -1.978, 19.815], [-1.702, -1.991, 19.778], [-10.362, -12.369, 19.793], [-6.014, -9.809, 19.842], [-10.353, -7.186, 19.827], [-6.035, -4.571, 19.825], [-3.875, -0.699, 19.806], [-3.891, -11.085, 19.812], [-8.158, -8.482, 19.818], [-3.891, -5.883, 19.834], [-8.176, -3.287, 19.79], [-8.175, -11.072, 21.33], [-3.868, -8.481, 21.375], [-8.18, -5.888, 21.336], [-3.864, -3.291, 21.335], [-8.187, -0.7, 21.314], [-9.632, -3.297, 21.817], [-5.308, -0.707, 21.876], [-5.302, -11.063, 21.903], [-9.626, -8.48, 21.842], [-5.307, -5.885, 21.874], [-2.429, -0.697, 22.317], [-11.084, -11.07, 22.324], [-6.741, -8.473, 22.4], [-2.443, -5.889, 22.323], [-6.747, -3.304, 22.37]]}, "structure_relaxed_in_r2scan": {"lattice_angstrom": [[-8.647, 0.0, 0.0], [-4.324, -12.971, 0.0], [1.368, 4.727, 41.216]], "species": ["Cr", "Cr", "Cr", "Cr", "Cr", "Cr", "Cr", "Cr", "Cr", "Cr", "Cr", "Cr", "Cr", "Cr", "Cr", "Zr", "Zr", "Zr", "Zr", "Zr", "Cr", "Cr", "Cr", "Cr", "Te", "Zr", "Zr", "Zr", "Zr", "Zr", "Te", "Te", "Te", "Te", "Te", "Zn", "Zn", "Te", "Zn", "Zn", "Zn", "Zn", "Te", "Te", "Te", "Te", "Te", "Te", "Zn", "Zn", "Zn", "Zn", "Zn", "Zn", "Te", "Te", "Te", "Te", "Te", "Te", "Zn", "Zn", "Zn", "Zn", "Zn", "Zn", "Te", "Te", "Te", "Te", "Te", "Te", "Zn", "Zn", "Zn", "Zn", "Zn", "Zn", "Te", "Te", "Te", "Te", "Te", "Te", "Zn", "Zn", "Zn", "Zn", "Zn", "Zn", "Te", "Te", "Te", "Te", "Te", "Te", "Zn", "Zn", "Zn", "Zn", "Zn", "Zn", "Te", "Te", "Te", "Te", "Te", "Te", "Zn", "Zn", "Zn", "Zn", "Zn", "Zn", "Te", "Te", "Te", "Te", "Te", "Te", "Zn", "Zn", "Zn", "Zn", "Zr", "Zr", "Te", "Te", "Te", "Te", "Te", "Te", "Zn", "Zn", "Zr", "Zr", "Zr", "Zr", "Zr", "Cr", "Cr", "Cr", "Cr", "Zr", "Zr", "Cr", "Zr", "Zr", "Zr", "Cr", "Cr", "Cr", "Cr", "Cr", "Cr", "Cr", "Cr", "Cr", "Cr", "Cr", "Cr", "Cr", "Cr", "Cr", "Zr", "Zr", "Zr", "Zr", "Zr", "Cr", "Cr", "Cr", "Cr", "Cr", "Zr", "Zr", "Zr", "Zr", "Zr", "Cr", "Cr", "Cr", "Cr", "Cr", "Cr", "Cr", "Cr", "Cr", "Cr", "Cr", "Cr", "Cr", "Cr", "Cr", "Zr", "Zr", "Zr", "Zr", "Zr", "Cr", "Cr", "Cr", "Cr", "Cr", "Zr", "Zr", "Zr", "Zr", "Zr"], "cartesian_positions_angstrom": [[-10.362, -9.227, -17.388], [-10.368, -11.977, -17.36], [-6.017, -4.11, -17.322], [-8.027, -10.599, -17.327], [-1.691, -4.062, -17.319], [-10.335, -6.713, -17.313], [-6.014, -1.464, -17.275], [-8.143, -5.43, -17.304], [-3.816, -7.998, -17.312], [-3.783, -2.751, -17.292], [-5.981, -9.309, -17.259], [-8.179, -0.202, -17.242], [-5.982, -11.887, -17.23], [-5.974, -6.694, -17.256], [-1.629, -1.464, -17.241], [-3.868, -10.573, -15.877], [-8.166, -2.836, -15.865], [-3.852, -5.359, -15.853], [-3.768, -0.257, -15.729], [-8.115, -7.949, -15.73], [-5.251, -2.848, -15.597], [-9.591, -5.383, -15.598], [-5.414, -7.923, -15.386], [-0.967, -0.276, -15.092], [-9.639, -10.564, -15.208], [-11.142, -7.924, -14.853], [-6.75, -5.312, -14.787], [-6.81, -0.285, -14.725], [-2.405, -2.833, -14.766], [-6.689, -10.629, -14.705], [-9.008, -6.53, -13.163], [-4.737, -1.853, -13.147], [-4.428, -6.457, -13.14], [-8.678, -2.116, -13.106], [-4.253, -11.287, -13.093], [-6.732, -8.204, -13.085], [-2.566, -0.135, -13.007], [-8.288, -10.777, -12.167], [-10.798, -10.902, -11.329], [-2.334, -6.459, -11.257], [-6.65, -2.152, -11.178], [-6.573, -10.797, -10.205], [-2.247, -4.182, -10.09], [-6.564, -4.46, -10.087], [-6.365, -8.304, -9.984], [-2.044, -0.315, -9.933], [-10.843, -8.683, -9.9], [-10.805, -12.973, -9.751], [-8.723, -4.347, -8.571], [-4.393, -4.304, -8.564], [-8.562, -8.577, -8.449], [-4.194, -0.065, -8.368], [-4.316, -8.56, -8.317], [-8.658, -0.074, -8.259], [-8.658, -6.454, -6.894], [-8.649, -2.261, -6.845], [-4.321, -6.399, -6.857], [-4.326, -2.212, -6.868], [-8.618, -10.792, -6.923], [-4.337, -10.792, -6.869], [-6.486, -10.809, -5.35], [-6.486, -6.486, -5.35], [-10.809, -10.809, -5.35], [-2.162, -6.486, -5.35], [-2.162, -2.162, -5.35], [-6.486, -2.162, -5.35], [-6.486, -8.647, -3.822], [-6.486, -4.324, -3.822], [-10.809, -8.647, -3.822], [-2.162, -4.324, -3.822], [-2.162, 0.0, -3.822], [-6.486, 0.0, -3.822], [-4.324, -12.971, -2.293], [-4.324, -8.647, -2.293], [-8.647, -12.971, -2.293], [-8.647, -8.647, -2.293], [-8.647, -4.324, -2.293], [-4.324, -4.324, -2.293], [-4.324, -10.809, -0.764], [-4.324, -6.486, -0.764], [-8.647, -10.809, -0.764], [-8.647, -6.486, -0.764], [-8.647, -2.162, -0.764], [-4.324, -2.162, -0.764], [-6.486, -2.162, 0.764], [-10.809, -10.809, 0.764], [-2.162, -2.162, 0.764], [-6.486, -10.809, 0.764], [-6.486, -6.486, 0.764], [-2.162, -6.486, 0.764], [-6.486, 0.0, 2.293], [-10.809, -8.647, 2.293], [-2.162, 0.0, 2.293], [-6.486, -8.647, 2.293], [-6.486, -4.324, 2.293], [-2.162, -4.324, 2.293], [-4.324, -4.324, 3.822], [-8.647, -12.971, 3.822], [-8.647, -4.324, 3.822], [-4.324, -12.971, 3.822], [-4.324, -8.647, 3.822], [-8.647, -8.647, 3.822], [-4.324, -2.162, 5.35], [-8.647, -10.809, 5.35], [-8.647, -2.162, 5.35], [-4.324, -10.809, 5.35], [-4.324, -6.486, 5.35], [-8.647, -6.486, 5.35], [-10.76, -6.487, 6.887], [-2.141, -2.24, 6.876], [-6.529, -6.399, 6.863], [-6.517, -2.128, 6.943], [-10.824, -10.899, 6.851], [-6.483, -10.844, 6.833], [-10.671, -8.744, 8.319], [-6.342, -8.641, 8.279], [-6.432, -12.997, 8.386], [-6.624, -4.289, 8.485], [-2.025, -4.343, 8.513], [-11.09, -12.9, 8.597], [-4.327, -5.352, 9.357], [-8.438, -8.997, 9.709], [-8.707, -12.864, 9.664], [-4.143, -7.72, 9.601], [-8.673, -4.727, 10.826], [-4.837, -12.156, 10.808], [-8.948, -1.964, 11.514], [-4.608, -2.01, 11.547], [-7.617, -11.123, 11.502], [-9.37, -7.406, 11.673], [-4.264, -9.474, 11.711], [-6.214, -5.829, 11.789], [-2.518, -3.715, 11.757], [-6.752, -0.295, 11.811], [-2.43, -0.632, 13.236], [-6.775, -3.28, 13.26], [-6.794, -8.477, 13.293], [-2.481, -5.897, 13.401], [-11.029, -11.006, 13.404], [-8.233, -5.891, 13.747], [-8.234, -0.655, 13.865], [-3.87, -3.27, 13.996], [-8.214, -11.037, 14.108], [-5.294, -11.077, 14.197], [-9.644, -3.306, 14.206], [-3.85, -8.485, 14.178], [-5.336, -0.667, 14.313], [-9.642, -8.426, 14.414], [-5.337, -5.855, 14.463], [-0.976, -0.68, 15.744], [-9.618, -5.837, 15.791], [-7.488, -4.532, 15.786], [-3.14, -1.949, 15.768], [-7.481, -2.001, 15.773], [-7.495, -7.129, 15.799], [-11.804, -12.347, 15.799], [-7.468, -9.721, 15.806], [-3.135, -4.559, 15.821], [-7.45, -12.382, 15.797], [-5.346, -3.255, 15.807], [-11.823, -9.776, 15.833], [-5.392, -8.44, 15.85], [-9.656, -11.059, 15.857], [-3.154, -7.119, 15.883], [-9.639, -8.439, 17.371], [-5.33, -5.84, 17.386], [-9.638, -3.258, 17.294], [-5.317, -0.679, 17.332], [-5.319, -11.059, 17.301], [-2.43, -0.671, 17.796], [-11.087, -11.063, 17.849], [-6.768, -8.444, 17.86], [-2.44, -5.838, 17.856], [-6.769, -3.25, 17.837], [-8.197, -11.047, 18.34], [-3.895, -8.458, 18.358], [-8.212, -5.84, 18.334], [-3.884, -3.244, 18.332], [-8.209, -0.674, 18.31], [-6.047, -12.335, 19.848], [-10.386, -9.761, 19.866], [-6.054, -7.158, 19.871], [-1.724, -4.553, 19.841], [-6.048, -1.959, 19.865], [-1.732, -1.956, 19.842], [-10.367, -12.356, 19.859], [-6.047, -9.751, 19.872], [-10.379, -7.144, 19.861], [-6.053, -4.54, 19.864], [-3.881, -0.666, 19.856], [-3.89, -11.048, 19.853], [-8.21, -8.444, 19.869], [-3.885, -5.852, 19.871], [-8.214, -3.26, 19.85], [-8.214, -11.032, 21.39], [-3.894, -8.447, 21.406], [-8.203, -5.858, 21.384], [-3.891, -3.258, 21.392], [-8.217, -0.672, 21.375], [-9.663, -3.259, 21.828], [-5.342, -0.677, 21.896], [-5.341, -11.027, 21.88], [-9.663, -8.446, 21.853], [-5.326, -5.855, 21.86], [-2.464, -0.658, 22.367], [-11.117, -11.039, 22.371], [-6.772, -8.435, 22.432], [-2.461, -5.86, 22.377], [-6.773, -3.277, 22.415]]}}, {"contact_face": "(110)", "contact_strains_percent": [5.4, -0.7], "area_angstrom2": 112.2, "formula": "Cr66Te54Zn47Zr39", "electron_barrier_eV": 0.95, "hole_barrier_eV": 1.0, "interface_energy_J_per_m2": 0.45, "rough_electron_barriers_at_the_semiconductors_upper_and_lower_faces_from_the_field_in_its_middle_eV": [1.02, 0.88], "k_mesh": [4, 2, 1], "largest_force_eV_per_angstrom": 0.085, "relaxation_settled": true, "thickest_mixed_layer_angstrom": 1.3, "contact_atoms": 105, "contact_atoms_over_3.6_angstrom_from_the_semiconductors": 66, "structure_from_the_learned_potential": {"lattice_angstrom": [[8.647, 0.0, 0.0], [0.0, 12.971, 0.0], [2.953, -3.453, 40.295]], "species": ["Cr", "Cr", "Cr", "Zr", "Cr", "Zr", "Cr", "Zr", "Zr", "Zr", "Zr", "Cr", "Cr", "Cr", "Cr", "Cr", "Cr", "Cr", "Zr", "Zr", "Zr", "Cr", "Cr", "Cr", "Zr", "Zr", "Zr", "Cr", "Cr", "Cr", "Te", "Te", "Te", "Te", "Te", "Te", "Zn", "Zn", "Zn", "Zr", "Zr", "Zn", "Zn", "Zn", "Te", "Te", "Te", "Te", "Te", "Te", "Zn", "Zn", "Zn", "Zn", "Zn", "Zn", "Te", "Te", "Te", "Te", "Te", "Te", "Zn", "Zn", "Zn", "Zn", "Zn", "Zn", "Te", "Te", "Te", "Te", "Te", "Te", "Zn", "Zn", "Zn", "Zn", "Zn", "Zn", "Te", "Te", "Te", "Te", "Te", "Te", "Zn", "Zn", "Zn", "Zn", "Zn", "Zn", "Te", "Te", "Te", "Te", "Te", "Te", "Zn", "Zn", "Zn", "Zn", "Zn", "Zn", "Te", "Te", "Te", "Te", "Te", "Te", "Zn", "Zn", "Zn", "Zn", "Zn", "Zn", "Te", "Te", "Te", "Te", "Te", "Te", "Zn", "Zn", "Zn", "Zr", "Zn", "Zn", "Te", "Te", "Te", "Te", "Te", "Te", "Cr", "Zr", "Zr", "Zr", "Zr", "Cr", "Cr", "Zr", "Zr", "Cr", "Cr", "Cr", "Cr", "Cr", "Cr", "Cr", "Cr", "Cr", "Zr", "Cr", "Zr", "Zr", "Cr", "Cr", "Zr", "Cr", "Zr", "Cr", "Zr", "Cr", "Cr", "Cr", "Cr", "Cr", "Cr", "Cr", "Zr", "Zr", "Zr", "Zr", "Zr", "Zr", "Cr", "Cr", "Cr", "Cr", "Cr", "Cr", "Cr", "Cr", "Cr", "Cr", "Cr", "Cr", "Zr", "Zr", "Zr", "Zr", "Zr", "Zr", "Cr", "Cr", "Cr", "Cr", "Cr", "Cr", "Cr", "Cr", "Cr", "Cr", "Cr", "Cr"], "cartesian_positions_angstrom": [[1.424, 3.527, -17.376], [2.886, 1.38, -17.347], [-0.017, 5.727, -17.327], [4.327, 4.127, -17.356], [5.75, 10.05, -17.313], [7.168, 2.989, -17.353], [4.299, 12.216, -17.311], [7.192, 12.763, -17.348], [1.431, 11.641, -17.344], [1.443, 8.445, -17.329], [4.327, 7.34, -17.32], [7.204, 7.899, -17.282], [2.157, 5.739, -16.206], [0.704, 1.361, -16.228], [7.934, 10.045, -16.12], [3.578, 10.046, -16.105], [6.448, 5.734, -16.102], [5.051, 1.412, -16.085], [5.784, 11.699, -14.952], [8.593, 3.989, -14.968], [2.896, 3.072, -14.96], [1.492, 10.048, -14.934], [0.012, 12.227, -14.946], [4.366, 5.727, -14.91], [0.059, 7.356, -14.871], [2.809, 12.755, -14.87], [5.745, 8.458, -14.848], [5.731, 3.516, -14.85], [2.87, 7.951, -14.828], [7.09, 1.356, -14.818], [1.986, 5.467, -13.507], [0.812, 1.546, -13.506], [6.75, 5.617, -13.376], [7.905, 10.036, -13.368], [3.768, 10.344, -13.368], [4.71, 1.525, -13.245], [4.132, 7.214, -12.742], [7.265, 12.723, -12.673], [1.749, 8.586, -12.603], [4.38, 4.415, -12.192], [7.093, 2.65, -12.127], [5.612, 6.689, -10.756], [0.844, 1.935, -10.695], [2.936, 6.491, -10.642], [6.693, 0.293, -10.154], [2.216, 12.737, -10.155], [6.392, 8.982, -10.038], [1.973, 8.761, -9.955], [2.289, 4.111, -9.823], [6.454, 4.366, -9.798], [0.165, 12.865, -8.525], [4.311, 0.025, -8.626], [4.327, 8.784, -8.448], [8.424, 8.665, -8.419], [0.058, 4.308, -8.253], [4.346, 4.275, -8.14], [4.347, 2.044, -6.862], [4.31, 6.574, -6.894], [4.324, 10.905, -6.915], [0.014, 2.079, -6.906], [-0.009, 6.518, -6.893], [8.636, 10.805, -6.886], [6.486, 10.809, -5.35], [6.486, 2.162, -5.35], [6.486, 6.486, -5.35], [2.162, 10.809, -5.35], [2.162, 2.162, -5.35], [2.162, 6.486, -5.35], [6.486, 12.971, -3.822], [6.486, 4.324, -3.822], [6.486, 8.647, -3.822], [2.162, 12.971, -3.822], [2.162, 4.324, -3.822], [2.162, 8.647, -3.822], [0.0, 8.647, -2.293], [0.0, 0.0, -2.293], [0.0, 4.324, -2.293], [4.324, 8.647, -2.293], [4.324, 0.0, -2.293], [4.324, 4.324, -2.293], [0.0, 10.809, -0.764], [0.0, 2.162, -0.764], [0.0, 6.486, -0.764], [4.324, 10.809, -0.764], [4.324, 2.162, -0.764], [4.324, 6.486, -0.764], [2.162, 6.486, 0.764], [2.162, 10.809, 0.764], [2.162, 2.162, 0.764], [6.486, 6.486, 0.764], [6.486, 10.809, 0.764], [6.486, 2.162, 0.764], [2.162, 8.647, 2.293], [2.162, 12.971, 2.293], [2.162, 4.324, 2.293], [6.486, 8.647, 2.293], [6.486, 12.971, 2.293], [6.486, 4.324, 2.293], [4.324, 4.324, 3.822], [4.324, 8.647, 3.822], [4.324, 0.0, 3.822], [8.647, 4.324, 3.822], [8.647, 8.647, 3.822], [8.647, 0.0, 3.822], [4.324, 6.486, 5.35], [4.324, 10.809, 5.35], [4.324, 2.162, 5.35], [8.647, 6.486, 5.35], [8.647, 10.809, 5.35], [8.647, 2.162, 5.35], [6.49, 2.124, 6.876], [6.486, 6.401, 6.902], [6.502, 10.95, 6.882], [2.162, 1.998, 6.838], [2.17, 6.535, 6.847], [2.153, 10.947, 6.846], [1.911, 8.708, 8.32], [6.263, 4.274, 8.437], [6.598, 8.703, 8.364], [2.373, 12.964, 8.518], [6.27, 13.01, 8.499], [2.264, 4.255, 8.352], [-0.008, 12.954, 9.359], [8.578, 4.006, 9.389], [3.625, 8.574, 10.189], [8.562, 8.155, 10.522], [2.831, 3.804, 10.867], [5.867, 9.126, 10.854], [8.222, 10.961, 11.499], [0.555, 2.162, 11.506], [5.134, 2.253, 11.584], [6.516, 6.361, 11.585], [3.68, 11.144, 11.664], [2.162, 6.604, 11.662], [7.265, 8.741, 13.003], [7.286, 3.865, 13.062], [4.413, 8.218, 13.019], [7.186, 0.552, 13.043], [1.514, 9.329, 13.075], [1.484, 4.356, 13.121], [2.852, 2.327, 13.108], [4.343, 4.951, 13.098], [1.554, 12.625, 13.081], [5.952, 10.83, 13.127], [0.014, 6.562, 13.203], [4.391, 0.242, 13.207], [7.992, 10.907, 14.288], [0.778, 2.275, 14.31], [5.099, 2.268, 14.335], [6.562, 6.594, 14.326], [3.668, 10.892, 14.375], [2.248, 6.606, 14.371], [0.062, 4.981, 15.54], [5.823, 4.388, 15.502], [5.847, 9.303, 15.514], [2.938, 3.873, 15.546], [7.262, 2.246, 15.511], [0.053, 0.119, 15.485], [0.081, 8.2, 15.538], [4.392, 6.582, 15.509], [5.827, 12.504, 15.538], [2.963, 8.777, 15.505], [2.946, 0.68, 15.552], [1.506, 10.938, 15.511], [0.772, 2.269, 16.766], [3.674, 10.913, 16.781], [6.54, 6.578, 16.75], [5.102, 2.258, 16.802], [8.006, 10.919, 16.749], [2.231, 6.6, 16.778], [4.389, 4.98, 18.009], [7.276, 0.657, 18.002], [1.509, 9.312, 18.005], [7.269, 3.872, 18.012], [1.5, 12.53, 18.002], [4.396, 8.2, 17.998], [1.5, 4.434, 18.024], [4.39, 0.105, 18.014], [7.276, 8.747, 18.006], [2.933, 2.277, 18.024], [5.852, 10.901, 18.004], [0.06, 6.593, 18.013], [5.112, 2.271, 19.262], [7.99, 10.912, 19.237], [2.23, 6.597, 19.252], [0.785, 2.274, 19.256], [3.669, 10.917, 19.236], [6.554, 6.589, 19.241], [0.068, 4.989, 20.494], [2.938, 0.66, 20.476], [5.833, 9.302, 20.475], [2.947, 3.883, 20.497], [5.833, 12.521, 20.47], [0.062, 8.202, 20.484], [5.835, 4.429, 20.488], [0.059, 0.11, 20.478], [2.942, 8.751, 20.476], [7.285, 2.27, 20.49], [1.476, 10.92, 20.476], [4.396, 6.586, 20.484], [0.794, 2.282, 21.749], [3.649, 10.901, 21.693], [6.551, 6.592, 21.729], [5.108, 2.264, 21.737], [7.974, 10.911, 21.737], [2.224, 6.591, 21.733]]}, "structure_relaxed_in_r2scan": {"lattice_angstrom": [[8.647, 0.0, 0.0], [0.0, 12.971, 0.0], [2.954, -3.446, 40.28]], "species": ["Cr", "Cr", "Cr", "Zr", "Cr", "Zr", "Cr", "Zr", "Zr", "Zr", "Zr", "Cr", "Cr", "Cr", "Cr", "Cr", "Cr", "Cr", "Zr", "Zr", "Zr", "Cr", "Cr", "Cr", "Zr", "Zr", "Zr", "Cr", "Cr", "Cr", "Te", "Te", "Te", "Te", "Te", "Te", "Zn", "Zn", "Zn", "Zr", "Zr", "Zn", "Zn", "Zn", "Te", "Te", "Te", "Te", "Te", "Te", "Zn", "Zn", "Zn", "Zn", "Zn", "Zn", "Te", "Te", "Te", "Te", "Te", "Te", "Zn", "Zn", "Zn", "Zn", "Zn", "Zn", "Te", "Te", "Te", "Te", "Te", "Te", "Zn", "Zn", "Zn", "Zn", "Zn", "Zn", "Te", "Te", "Te", "Te", "Te", "Te", "Zn", "Zn", "Zn", "Zn", "Zn", "Zn", "Te", "Te", "Te", "Te", "Te", "Te", "Zn", "Zn", "Zn", "Zn", "Zn", "Zn", "Te", "Te", "Te", "Te", "Te", "Te", "Zn", "Zn", "Zn", "Zn", "Zn", "Zn", "Te", "Te", "Te", "Te", "Te", "Te", "Zn", "Zn", "Zn", "Zr", "Zn", "Zn", "Te", "Te", "Te", "Te", "Te", "Te", "Cr", "Zr", "Zr", "Zr", "Zr", "Cr", "Cr", "Zr", "Zr", "Cr", "Cr", "Cr", "Cr", "Cr", "Cr", "Cr", "Cr", "Cr", "Zr", "Cr", "Zr", "Zr", "Cr", "Cr", "Zr", "Cr", "Zr", "Cr", "Zr", "Cr", "Cr", "Cr", "Cr", "Cr", "Cr", "Cr", "Zr", "Zr", "Zr", "Zr", "Zr", "Zr", "Cr", "Cr", "Cr", "Cr", "Cr", "Cr", "Cr", "Cr", "Cr", "Cr", "Cr", "Cr", "Zr", "Zr", "Zr", "Zr", "Zr", "Zr", "Cr", "Cr", "Cr", "Cr", "Cr", "Cr", "Cr", "Cr", "Cr", "Cr", "Cr", "Cr"], "cartesian_positions_angstrom": [[1.422, 3.557, -17.344], [2.869, 1.396, -17.347], [-0.004, 5.73, -17.312], [4.327, 4.148, -17.362], [5.785, 10.044, -17.301], [7.168, 2.979, -17.355], [4.302, 12.232, -17.309], [7.197, 12.767, -17.368], [1.429, 11.634, -17.339], [1.462, 8.446, -17.337], [4.338, 7.336, -17.315], [7.23, 7.891, -17.255], [2.158, 5.734, -16.179], [0.705, 1.364, -16.208], [7.952, 10.032, -16.148], [3.621, 10.073, -16.152], [6.512, 5.754, -16.154], [4.984, 1.4, -16.14], [5.78, 11.723, -14.988], [8.574, 3.968, -14.967], [2.871, 3.08, -14.982], [1.57, 9.899, -14.979], [-0.089, 12.397, -15.01], [4.392, 5.627, -14.888], [0.077, 7.335, -14.85], [2.817, 12.758, -14.894], [5.743, 8.469, -14.857], [5.722, 3.587, -14.851], [2.829, 7.937, -14.812], [7.058, 1.417, -14.808], [1.966, 5.412, -13.494], [0.824, 1.526, -13.502], [6.762, 5.656, -13.397], [7.967, 10.086, -13.442], [3.802, 10.404, -13.371], [4.683, 1.564, -13.313], [4.114, 7.207, -12.766], [7.202, 12.698, -12.687], [1.766, 8.595, -12.601], [4.4, 4.456, -12.197], [7.072, 2.634, -12.169], [5.638, 6.629, -10.74], [0.723, 1.985, -10.647], [2.964, 6.493, -10.627], [6.643, 0.24, -10.162], [2.177, 12.789, -10.134], [6.392, 8.94, -10.039], [1.991, 8.761, -9.939], [2.323, 4.111, -9.812], [6.477, 4.308, -9.798], [0.115, 12.856, -8.53], [4.281, 0.041, -8.648], [4.338, 8.779, -8.44], [8.434, 8.632, -8.437], [0.093, 4.316, -8.284], [4.367, 4.252, -8.149], [4.347, 2.035, -6.84], [4.319, 6.557, -6.883], [4.323, 10.904, -6.911], [0.011, 2.085, -6.902], [-0.006, 6.508, -6.875], [8.629, 10.789, -6.882], [6.486, 10.809, -5.35], [6.486, 2.162, -5.35], [6.486, 6.486, -5.35], [2.162, 10.809, -5.35], [2.162, 2.162, -5.35], [2.162, 6.486, -5.35], [6.486, 12.971, -3.822], [6.486, 4.324, -3.822], [6.486, 8.647, -3.822], [2.162, 12.971, -3.822], [2.162, 4.324, -3.822], [2.162, 8.647, -3.822], [0.0, 8.647, -2.293], [0.0, 0.0, -2.293], [0.0, 4.324, -2.293], [4.324, 8.647, -2.293], [4.324, 0.0, -2.293], [4.324, 4.324, -2.293], [0.0, 10.809, -0.764], [0.0, 2.162, -0.764], [0.0, 6.486, -0.764], [4.324, 10.809, -0.764], [4.324, 2.162, -0.764], [4.324, 6.486, -0.764], [2.162, 6.486, 0.764], [2.162, 10.809, 0.764], [2.162, 2.162, 0.764], [6.486, 6.486, 0.764], [6.486, 10.809, 0.764], [6.486, 2.162, 0.764], [2.162, 8.647, 2.293], [2.162, 12.971, 2.293], [2.162, 4.324, 2.293], [6.486, 8.647, 2.293], [6.486, 12.971, 2.293], [6.486, 4.324, 2.293], [4.324, 4.324, 3.822], [4.324, 8.647, 3.822], [4.324, 0.0, 3.822], [8.647, 4.324, 3.822], [8.647, 8.647, 3.822], [8.647, 0.0, 3.822], [4.324, 6.486, 5.35], [4.324, 10.809, 5.35], [4.324, 2.162, 5.35], [8.647, 6.486, 5.35], [8.647, 10.809, 5.35], [8.647, 2.162, 5.35], [6.484, 2.118, 6.883], [6.496, 6.4, 6.92], [6.504, 10.924, 6.896], [2.163, 2.003, 6.854], [2.166, 6.55, 6.866], [2.156, 10.923, 6.864], [1.906, 8.701, 8.356], [6.27, 4.261, 8.436], [6.575, 8.693, 8.362], [2.38, 12.956, 8.509], [6.246, 13.0, 8.485], [2.306, 4.263, 8.37], [-0.02, 12.901, 9.3], [8.6, 3.824, 9.279], [3.527, 8.618, 10.312], [8.524, 8.163, 10.56], [2.864, 3.831, 10.902], [5.828, 9.129, 10.862], [8.226, 11.006, 11.507], [0.511, 2.195, 11.497], [5.108, 2.203, 11.661], [6.47, 6.318, 11.616], [3.705, 11.182, 11.695], [2.148, 6.603, 11.727], [7.371, 8.683, 12.988], [7.249, 3.849, 13.151], [4.424, 8.227, 13.042], [7.196, 0.531, 13.069], [1.537, 9.368, 13.094], [1.529, 4.281, 13.163], [2.782, 2.434, 13.119], [4.338, 4.948, 13.132], [1.551, 12.672, 13.08], [5.991, 10.815, 13.168], [-0.056, 6.738, 13.229], [4.394, 0.184, 13.359], [8.019, 10.915, 14.317], [0.746, 2.27, 14.402], [5.077, 2.268, 14.372], [6.522, 6.567, 14.385], [3.711, 10.963, 14.371], [2.24, 6.63, 14.414], [0.062, 5.013, 15.561], [5.814, 4.412, 15.514], [5.852, 9.321, 15.515], [2.931, 3.886, 15.581], [7.256, 2.255, 15.523], [0.076, 0.126, 15.478], [0.092, 8.213, 15.555], [4.389, 6.597, 15.519], [5.85, 12.5, 15.569], [2.968, 8.796, 15.481], [2.956, 0.694, 15.574], [1.53, 10.96, 15.509], [0.788, 2.3, 16.804], [3.687, 10.937, 16.794], [6.553, 6.614, 16.781], [5.118, 2.27, 16.816], [8.014, 10.912, 16.767], [2.23, 6.598, 16.796], [4.4, 4.996, 18.012], [7.293, 0.667, 18.003], [1.52, 9.318, 17.995], [7.276, 3.892, 18.009], [1.509, 12.54, 18.001], [4.396, 8.214, 17.987], [1.51, 4.439, 18.036], [4.396, 0.116, 18.027], [7.276, 8.764, 18.012], [2.955, 2.283, 18.039], [5.849, 10.918, 18.014], [0.066, 6.602, 18.025], [5.123, 2.282, 19.251], [8.0, 10.923, 19.235], [2.235, 6.605, 19.247], [0.789, 2.28, 19.257], [3.678, 10.923, 19.232], [6.56, 6.6, 19.246], [0.084, 4.993, 20.502], [2.952, 0.667, 20.482], [5.838, 9.313, 20.474], [2.955, 3.884, 20.496], [5.834, 12.541, 20.472], [0.065, 8.207, 20.476], [5.848, 4.45, 20.472], [0.069, 0.115, 20.46], [2.953, 8.758, 20.451], [7.284, 2.288, 20.463], [1.505, 10.922, 20.451], [4.405, 6.601, 20.471], [0.799, 2.271, 21.713], [3.664, 10.909, 21.663], [6.568, 6.596, 21.711], [5.125, 2.299, 21.695], [7.98, 10.936, 21.689], [2.244, 6.609, 21.691]]}}], "notes_on_the_results": {"notes": ["in cells 1 and 2 the two interfaces together are rich in the semiconductor's anions, as the search could choose among a face's endings and add atoms; a real contact with fewer to draw on could have another barrier", "the search could add or remove atoms at the chemical potentials given, as if from a reservoir, and the interface energy includes what that gained; had the two crystals been their only source, with pure elements left over, the same cells would give 0.65 J/m², or less if those elements reacted in turn", "the calculated gap is 0.2 to 0.4 eV narrower than the measured one"]}, "run_times": ["structure search with the learned potential PET-MAD, 3 runs (163 to 209 atoms): 816 to 1,349 s each on 16 vCPUs (AMD EPYC, Intel Xeon).", "r²SCAN relaxation in our DFT code, 2 runs (206 to 209 atoms): 582 to 736 s each on 60 vCPUs (AMD EPYC).", "r²SCAN single point in our DFT code (209 atoms): 497 s on 60 vCPUs (AMD EPYC).", "r²SCAN single point in our DFT code (206 atoms): 266 s on 60 vCPUs (AMD EPYC)."]}